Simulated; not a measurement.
{"formula": "GaAl3P4", "space_group": "P-43m", "property": "a dopant's or impurity's charge states, levels and formation energy", "of": {"defect": "interstitial N"}, "series": ["Guests between the atoms in GaAl3P4 (P-43m)", "N between the atoms in different crystals"], "results": {"r²SCAN": {"method": {"name": "r²SCAN supercell at one k-point, searched from several starting structures in PBEsol, corrected for its size, and set against HSE06's band edges, with the energies of the states that are stable or nearly so from a larger supercell of 96 atoms", "program": "VASP 6.6.1 for the supercells and the alignment of the band edges, and our DFT code for the host's permittivities, gap in HSE06 and competing phases, with our own scripts for the search, the relaxations and the size correction", "known_error": "As it's run here, against 10 measured levels of interstitials (all in Si or Ge), this method was 0.08 eV off on average, or 7% of the gap (18% at worst), where guessing mid-gap is 27% off. Any that it didn't find in the gap (2) count as at its edge. That passed our mark. The tests of the method as it's run here weren't blind: the calculation, and our rules for which values count, were refined after results on those cases had been seen, though nothing was fitted to them. Formation energies were checked only for 8 interstitial 3d metals in Si, and were 0.43 eV (16%) from measured ones on average, and mostly too low.", "formation_energies": "They are VASP's, all raised by 0.17 eV, which is our DFT code's difference from it on single points at a charge of 0, each with its own elements. That is because VASP's PAW files here are lighter."}, "values": {"host_band_gap_in_HSE06_eV": 2.31, "stable_charges": [2, 1, 0, -1], "transition_levels": [{"charges": "+2/+1", "above_valence_band_eV": 0.04, "below_conduction_band_eV": 2.26}, {"charges": "+1/0", "above_valence_band_eV": 0.41, "below_conduction_band_eV": 1.89}, {"charges": "0/-1", "above_valence_band_eV": 1.54, "below_conduction_band_eV": 0.77}], "formation_energy_with_fermi_level_at_valence_band_top_eV": {"+2": 2.95, "+1": 2.99, "0": 3.4, "-1": 4.94, "-3": 10.35}, "formation_energy_with_fermi_level_in_mid_gap_eV": 3.4, "growth_for_these_energies": {"favours_the_defect": "most", "chemical_potentials_from_elements_at_0_K_eV": {"N": -1.76}, "in_equilibrium_with": ["elemental P", "solid AlP from the Materials Project", "solid AlN from the Materials Project"]}, "unpaired_electrons": {"+2": 1, "+1": null, "0": 1, "-1": 0}}, "bader_charges": {"method": "Bader's partition of r²SCAN's density in our DFT code, on VASP's structures and spins, in units of e. They are usually much smaller than formal charges.", "by_the_cell's_charge": {"+2": {"guest": -2.09, "nearest_neighbours": [{"element": "Al", "count": 2, "mean_charge": 2.31, "in_the_perfect_crystal": 2.21}, {"element": "P", "count": 1, "mean_charge": 0.41, "in_the_perfect_crystal": -1.89}]}, "+1": {"guest": -2.22, "nearest_neighbours": [{"element": "Al", "count": 2, "mean_charge": 2.3, "in_the_perfect_crystal": 2.21}, {"element": "P", "count": 1, "mean_charge": 0.46, "in_the_perfect_crystal": -1.89}]}, "0": {"guest": -2.27, "nearest_neighbours": [{"element": "Al", "count": 2, "mean_charge": 2.31, "in_the_perfect_crystal": 2.21}, {"element": "P", "count": 1, "mean_charge": 0.13, "in_the_perfect_crystal": -1.89}]}, "−1": {"guest": -2.23, "nearest_neighbours": [{"element": "Al", "count": 2, "mean_charge": 2.31, "in_the_perfect_crystal": 2.21}, {"element": "P", "count": 1, "mean_charge": -0.41, "in_the_perfect_crystal": -1.89}]}}}, "second_code": {"method": "Our DFT code repeated the stable states in r²SCAN as single points on VASP's structures and spins, with its own PAW files and its own energies of the elements. It then searched each for a lower electronic state, with the spin free and the atoms held. The structures, the band edges, any change in a larger supercell and any hydrogen-like estimate are taken from the first calculation, so those aren't checked.", "levels_above_valence_band": {"(+2/+1)": {"VASP_eV": 0.04, "dft_eV": 0.04, "difference_as_percent_of_the_gap": -0.2}, "(+1/0)": {"VASP_eV": 0.41, "dft_eV": 0.42, "difference_as_percent_of_the_gap": 0.5}, "(0/−1)": {"VASP_eV": 1.54, "dft_eV": 1.52, "difference_as_percent_of_the_gap": -1.0}}, "formation_energy_from_the_elements_in_mid_gap": {"dft_eV": 1.64, "difference_as_percent": 11.4}, "search_by_charge": {"+2": "It found no state more than 0.05 eV lower.", "+1": "It found no state more than 0.05 eV lower.", "0": "It found no state more than 0.05 eV lower.", "−1": "It found no state more than 0.05 eV lower."}}, "g0w0": {"method": "Our DFT code ran G₀W₀ from r²SCAN, without spin–orbit coupling, on the host's own cell, with a k-mesh of 3×3×3, and on the defect's closed shells, with the supercell's 48 sites and one k-point. A closed shell's quasiparticle gives the level with the atoms held, and our own code corrects that for the cell's size, taking its charge as a point. VASP's energy of the relaxation that follows is added where an electron leaves, and subtracted where one arrives. A level that takes several electrons at once is the mean of its steps. These levels weren't converged in the cell's size or checked against measurements, and a d or f level can depend strongly on the functional from which G₀W₀ starts.", "host's_gap_eV": 2.62, "levels": {"(+2/+1)": {"r²SCAN's_level_as_percent_of_HSE06's_gap": 2, "G₀W₀'s_level_above_its_valence_band_eV": 0.0, "as_percent_of_its_gap": 0, "steps": [{"from_charge": 1, "to_charge": 2, "G₀W₀'s_level_with_the_atoms_held_eV": -0.45, "r²SCAN's_relaxation_energy_eV": 0.34, "doubt": "Relaxed from its copy nearest the initial structure, the final state lies 0.08 eV higher in this supercell, so the relaxation energy is unsure by at least that difference.", "change_in_a_larger_supercell_eV": 0.1}]}, "(+1/0)": {"r²SCAN's_level_as_percent_of_HSE06's_gap": 18, "G₀W₀'s_level_above_its_valence_band_eV": 0.58, "as_percent_of_its_gap": 22, "steps": [{"from_charge": 1, "to_charge": 0, "G₀W₀'s_level_with_the_atoms_held_eV": 0.82, "r²SCAN's_relaxation_energy_eV": 0.25, "further_fall_to_the_orientation_as_found_eV": 0.06, "note": "That relaxation is to the final state as relaxed again from its copy nearest the initial structure. The further fall is probably an artefact of this supercell and its k-point. It enters the level as a relaxation does, since the larger supercell's change counts from the orientation as found.", "change_in_a_larger_supercell_eV": 0.07}]}, "(0/−1)": {"r²SCAN's_level_as_percent_of_HSE06's_gap": 67, "G₀W₀'s_level_above_its_valence_band_eV": 1.63, "as_percent_of_its_gap": 62, "steps": [{"from_charge": -1, "to_charge": 0, "G₀W₀'s_level_with_the_atoms_held_eV": 1.11, "r²SCAN's_relaxation_energy_eV": 0.52}]}}}}, "HSE06": {"method": {"name": "HSE06 supercell at one k-point, with the atoms relaxed from where r²SCAN left them after a search in PBEsol, and corrected for its size, with r²SCAN's changes of energy in a larger supercell of 96 atoms", "program": "Our DFT code, after the semilocal runs in VASP 6.6.1, with our own scripts for the search, the relaxations and the size correction", "known_error": "As it's run here, against 9 measured levels of interstitials (all in Si or Ge), this method was 0.13 eV off on average, or 12% of the gap (28% at worst), where guessing mid-gap is 26% off. Any that it didn't find in the gap (2) count as at its edge. That missed our pass mark, since it lacked over a fifth of the levels. It gave no value for 1 more. The tests of the method as it's run here weren't blind: the calculation, and our rules for which values count, were refined after results on those cases had been seen, though nothing was fitted to them."}, "values": {"host_band_gap_eV": 2.31, "stable_charges": [2, 1, 0, -1], "transition_levels": [{"charges": "+2/+1", "above_valence_band_eV": 0.09, "below_conduction_band_eV": 2.22}, {"charges": "+1/0", "above_valence_band_eV": 0.37, "below_conduction_band_eV": 1.93}, {"charges": "0/-1", "above_valence_band_eV": 1.49, "below_conduction_band_eV": 0.82}], "capture_of_a_carrier": {"charge_before": -1, "captures": "hole", "zero_phonon_line_eV": 1.49, "relaxation_energy_eV": 0.58, "mean_phonon_energy_meV": 54, "huang_rhys_factor": 10.7, "classical_barrier_to_nonradiative_capture_eV": 0.36, "emission_peak_if_radiative_eV": 0.91, "emission_width_at_300_K_eV": 0.47}}}, "DD-RSH-CAM": {"method": {"name": "DD-RSH-CAM supercell at one k-point, with the atoms relaxed from where r²SCAN left them after a search in PBEsol, and corrected for its size, with r²SCAN's changes of energy in a larger supercell of 96 atoms", "program": "Our DFT code, after the semilocal runs in VASP 6.6.1, with our own scripts for the search, the relaxations and the size correction", "known_error": "As it's run here, against 9 measured levels of interstitials (all in Si or Ge), this method was 0.23 eV off on average, or 20% of the gap (54% at worst), and mostly too high, where guessing mid-gap is 26% off. Any that it didn't find in the gap (2) count as at its edge. That missed our pass mark, since it lacked over a fifth of the levels. It gave no value for 1 more. The tests of the method as it's run here weren't blind: the calculation, and our rules for which values count, were refined after results on those cases had been seen, though nothing was fitted to them."}, "values": {"host_band_gap_eV": 2.45, "stable_charges": [2, 1, 0, -1], "transition_levels": [{"charges": "+2/+1", "above_valence_band_eV": 0.22, "below_conduction_band_eV": 2.24}, {"charges": "+1/0", "above_valence_band_eV": 0.47, "below_conduction_band_eV": 1.98}, {"charges": "0/-1", "above_valence_band_eV": 1.6, "below_conduction_band_eV": 0.85}], "capture_of_a_carrier": {"charge_before": -1, "captures": "hole", "zero_phonon_line_eV": 1.6, "relaxation_energy_eV": 0.58, "mean_phonon_energy_meV": 55, "huang_rhys_factor": 10.7, "classical_barrier_to_nonradiative_capture_eV": 0.44, "emission_peak_if_radiative_eV": 1.02, "emission_width_at_300_K_eV": 0.47}}}}, "formation_energy_from_the_elements_in_mid_gap": {"about": "The guest comes from its element at 0 K, and any atom that it replaces returns to its own, so no compound limits their chemical potentials. The Fermi level is in the middle of HSE06's gap, and each method has its own lowest charge there. The elements have r²SCAN's structures and magnetic orders in each method, but for weak moments and moves worth under 0.05 eV, and any change that r²SCAN found in a larger supercell is added in each. Unless it's noted otherwise, the r²SCAN and rev-vdW-DF2 values are VASP's, shifted by our DFT code's difference from it on single points in r²SCAN. The HSE06 value comes from the same code and supercells as its levels, with no dispersion forces. The rev-vdW-DF2 value comes from single points in VASP on r²SCAN's structures and spins, at each charge within 0.5 eV of the lowest in r²SCAN. HSE06's and rev-vdW-DF2's formation energies haven't been checked against measurements.", "r²SCAN": {"program": "VASP, shifted towards our DFT code", "charge": 0, "energy_eV": 1.64}, "HSE06": {"program": "our DFT code", "charge": 0, "energy_eV": 1.88, "by_charge_with_fermi_level_at_valence_band_top_eV": {"+2": 1.42, "+1": 1.51, "0": 1.88, "−1": 3.37}}, "rev-vdW-DF2": {"program": "VASP, shifted towards our DFT code", "charge": 0, "energy_eV": 1.67}, "agreement": {"on_the_sign": "they agree", "spread_eV": 0.24, "spread_as_percent_of_the_mean_size": 14}}, "explaining_quantities": {"about": "These are for the first supercell, and the charges that came out stable, except those whose energy is only an estimate. Each functional relaxes from the last one's structure, and stops once it's predicted to gain under 8 meV more (16 in r²SCAN, after its first step), so distances may be a few hundredths of an Å off its own minimum, or still the last one's. One k-point can split bonds that should be equal, by as much as 6% for a soft centre in a narrow gap, and so a splitting of that size doesn't show a real distortion. A guest's move off its site may be false too. Orbitals are Kohn–Sham ones at the supercell's one k-point, which misses the band edges, and count from that functional's own valence-band top with no correction for the cell's charge, so they aren't transition levels. The nearest atoms needn't all be bonded.", "host_band_edges_on_r²SCAN's_structure_with_the_mean_potentials_aligned": {"r²SCAN": {"valence_band_top_eV": 0.0, "conduction_band_bottom_eV": 1.94}, "HSE06": {"valence_band_top_eV": -0.29, "conduction_band_bottom_eV": 2.02}}, "host_static_permittivity_in_r²SCAN_principal_values": [10.0, 10.0, 10.0], "r²SCAN": {"moments_and_shares": "within VASP's atomic spheres", "by_charge": {"+2": {"nearest_atoms_Å": {"P": [1.65, 3.11], "Al": [1.88, 1.9]}, "largest_move_of_a_host_atom_Å": 0.97, "the_cell's_moment_μB": 1, "moment_on_the_guest_μB": 0.26, "highest_filled_orbital": {"eV": -0.32, "percent_on_the_guest": 16}, "lowest_empty_orbital": {"eV": 0.27, "percent_on_the_guest": 35}}, "+1": {"is_settled": false, "nearest_atoms_Å": {"P": [1.61, 3.31], "Al": [1.9, 1.9]}, "largest_move_of_a_host_atom_Å": 0.69, "the_cell's_moment_μB": 0, "highest_filled_orbital": {"eV": -0.19, "percent_on_the_guest": 28}, "lowest_empty_orbital": {"eV": 0.45, "percent_on_the_guest": 17}}, "0": {"nearest_atoms_Å": {"P": [1.66, 3.31], "Al": [1.85, 1.85]}, "largest_move_of_a_host_atom_Å": 0.64, "the_cell's_moment_μB": 1, "moment_on_the_guest_μB": 0.09, "highest_filled_orbital": {"eV": 0.14, "percent_on_the_guest": 14}, "lowest_empty_orbital": {"eV": 1.5, "percent_on_the_guest": 14}}, "-1": {"nearest_atoms_Å": {"P": [1.71, 3.2], "Al": [1.79, 1.86]}, "largest_move_of_a_host_atom_Å": 0.61, "the_cell's_moment_μB": 0, "highest_filled_orbital": {"eV": 0.76, "percent_on_the_guest": 20}, "lowest_empty_orbital": {"eV": 2.47, "percent_on_the_guest": 2}}}}, "HSE06": {"moments_and_shares": "Hirshfeld's and Voronoi's, in our DFT code", "by_charge": {"+2": {"nearest_atoms_Å": {"P": [1.65, 3.09], "Al": [1.89, 1.9]}, "largest_move_of_a_host_atom_Å": 0.96, "the_cell's_moment_μB": 1, "moment_on_the_guest_μB": 0.33, "highest_filled_orbital": {"eV": -0.37, "percent_on_the_guest": 9}, "lowest_empty_orbital": {"eV": 0.75, "percent_on_the_guest": 28}}, "+1": {"nearest_atoms_Å": {"P": [1.61, 3.32], "Al": [1.9, 1.9]}, "largest_move_of_a_host_atom_Å": 0.69, "the_cell's_moment_μB": 0, "highest_filled_orbital": {"eV": -0.29, "percent_on_the_guest": 17}, "lowest_empty_orbital": {"eV": 0.96, "percent_on_the_guest": 12}}, "0": {"nearest_atoms_Å": {"P": [1.65, 3.32], "Al": [1.85, 1.85]}, "largest_move_of_a_host_atom_Å": 0.64, "the_cell's_moment_μB": 1, "moment_on_the_guest_μB": 0.11, "highest_filled_orbital": {"eV": 0.12, "percent_on_the_guest": 9}, "lowest_empty_orbital": {"eV": 1.96, "percent_on_the_guest": 9}}, "-1": {"nearest_atoms_Å": {"P": [1.71, 3.2], "Al": [1.79, 1.85]}, "largest_move_of_a_host_atom_Å": 0.61, "the_cell's_moment_μB": 0, "highest_filled_orbital": {"eV": 0.67, "percent_on_the_guest": 12}, "lowest_empty_orbital": {"eV": 2.87, "percent_on_the_guest": 1}}}}, "DD-RSH-CAM": {"moments_and_shares": "Hirshfeld's and Voronoi's, in our DFT code", "by_charge": {"+2": {"nearest_atoms_Å": {"P": [1.64, 3.09], "Al": [1.88, 1.89]}, "largest_move_of_a_host_atom_Å": 0.97, "the_cell's_moment_μB": 1, "moment_on_the_guest_μB": 0.37, "highest_filled_orbital": {"eV": -0.4, "percent_on_the_guest": 7}, "lowest_empty_orbital": {"eV": 1.04, "percent_on_the_guest": 30}}, "+1": {"nearest_atoms_Å": {"P": [1.6, 3.31], "Al": [1.89, 1.9]}, "largest_move_of_a_host_atom_Å": 0.69, "the_cell's_moment_μB": 0, "highest_filled_orbital": {"eV": -0.3, "percent_on_the_guest": 16}, "lowest_empty_orbital": {"eV": 1.17, "percent_on_the_guest": 12}}, "0": {"nearest_atoms_Å": {"P": [1.65, 3.31], "Al": [1.84, 1.85]}, "largest_move_of_a_host_atom_Å": 0.63, "the_cell's_moment_μB": 1, "moment_on_the_guest_μB": 0.12, "highest_filled_orbital": {"eV": 0.13, "percent_on_the_guest": 8}, "lowest_empty_orbital": {"eV": 2.15, "percent_on_the_guest": 8}}, "-1": {"nearest_atoms_Å": {"P": [1.7, 3.2], "Al": [1.79, 1.85]}, "largest_move_of_a_host_atom_Å": 0.6, "the_cell's_moment_μB": 0, "highest_filled_orbital": {"eV": 0.67, "percent_on_the_guest": 11}, "lowest_empty_orbital": {"eV": 3.04, "percent_on_the_guest": 1}}}}}, "structure": {"host": {"relaxed_in": "r²SCAN", "relaxed_by": "our DFT code", "cell": {"a": 5.473}, "sites": [["Ga", "1a", 0, 0, 0], ["Al", "3c", 0, 0.5, 0.5], ["P", "4e", 0.2502, 0.2502, 0.2502]], "starting_structure": "an ordered model of a disordered alloy, made by putting other elements into a structure from the Materials Project or the Crystallography Open Database and relaxing it with the learned potential PET-OMat"}, "defect_in_r²SCAN": {"supercell_vectors_Å": [[-5.473, -5.473, 5.473], [-5.473, 5.473, 5.473], [-5.473, 0.0, -10.945]], "the_16_nearest_atoms_from_the_guest_by_charge_Å": {"+2": [["P", 0.45, -1.52, -0.45], ["Al", -1.26, 0.6, 1.27], ["Al", 1.17, 0.92, -1.17], ["P", 2.04, -1.15, -2.05], ["Al", 1.56, -2.53, 1.5], ["Ga", -1.5, -2.55, -1.54], ["P", -0.04, 1.92, 2.79], ["P", -2.78, 1.93, 0.06], ["P", -0.09, 1.97, -2.78], ["P", 2.78, 1.98, 0.09], ["P", -2.6, -0.89, 2.61], ["Al", 1.37, 3.27, 1.47], ["Ga", -1.49, 3.26, -1.38], ["P", -2.73, -0.9, -2.67], ["P", 2.7, -0.9, 2.74], ["Al", 4.08, 0.48, 1.38]], "+1, not settled": [["P", -0.03, 0.02, -1.61], ["Al", 1.19, -1.31, 0.68], ["Al", -1.22, 1.3, 0.65], ["P", 2.72, 0.01, 1.9], ["Al", 1.45, 1.61, -2.54], ["P", -2.77, -0.01, 1.86], ["Ga", -1.43, -1.59, -2.58], ["P", -0.09, -2.81, 1.91], ["P", -0.02, 2.81, 1.93], ["P", 2.57, -2.63, -0.84], ["Al", 1.35, 1.39, 3.24], ["P", -2.58, 2.6, -0.93], ["Ga", -1.43, -1.39, 3.25], ["P", 2.66, 2.71, -0.87], ["P", -2.72, -2.73, -0.97], ["Al", -4.07, -1.27, 0.34]], "0": [["P", 0.06, 1.66, 0.05], ["Al", -1.24, -0.57, -1.25], ["Al", 1.25, -0.57, 1.24], ["P", 0.03, -1.79, -2.78], ["P", 0.0, -1.8, 2.79], ["P", -2.78, -1.81, 0.02], ["P", 2.8, -1.8, -0.01], ["Ga", 1.5, 2.63, -1.48], ["Al", -1.47, 2.64, 1.49], ["Al", -1.39, -3.13, 1.4], ["Ga", 1.42, -3.13, -1.4], ["P", -2.59, 0.97, -2.61], ["P", 2.63, 0.97, 2.6], ["P", -2.65, 1.01, 2.7], ["P", 2.69, 1.01, -2.7], ["Al", -4.06, -0.31, 1.31]], "-1": [["P", 0.31, 1.64, 0.35], ["Al", -1.24, -0.46, -1.21], ["Al", 1.29, -0.31, 1.31], ["P", 0.08, -1.69, -2.71], ["P", -2.75, -1.7, 0.11], ["P", 2.85, -1.63, 0.1], ["P", 0.06, -1.62, 2.86], ["Ga", 1.49, 2.7, -1.3], ["Al", -1.34, 2.7, 1.53], ["Ga", 1.48, -2.97, -1.29], ["Al", -1.33, -2.97, 1.5], ["P", -2.56, 1.1, -2.53], ["P", 2.76, 1.16, -2.59], ["P", -2.61, 1.15, 2.8], ["P", 2.77, 1.06, 2.78], ["Al", 1.38, -0.19, -3.98]]}}}, "notes": {"on all the methods": ["Charges from +3 to −3 were calculated, in a supercell of 48 atoms whose images lie 9.5 Å apart. There, at one mean-value k-point, away from Γ, VASP relaxed 157 defect structures with PBEsol, and then, with r²SCAN, the best at each charge that the defect held. A relaxation stops, often at its first step in the second functional, once it is predicted to gain under 4 meV more in the first or 8 meV in the second (16 after its first step), and that gain is counted. One that runs out of steps may have up to 50 meV left. The size correction (after Kumagai and Oba) uses a static permittivity of 10.0. Of the structures in PBEsol, 96 began from random places, at charges of +2, +1, 0 and −1. An earlier best structure at each such charge was also relaxed further in PBEsol, towards a tolerance of 0.2 meV. Where PBEsol left other forms near the best there, the lowest few were relaxed in r²SCAN too. Last, seven in PBEsol began from the best structure of a nearby charge. That stage found no clearly lower state that is counted.", "Only its likeliest places and some random ones were calculated, so a lower one may have been missed.", "A guest that takes a host atom's site, and leaves that atom between the others, can count as this defect too, but the search often misses such forms. The values aren't compared with those of the two as separate defects, which may cost less.", "Only the nearest neighbours are listed, so longer bonds may be left out.", "Every value leaves out spin–orbit coupling, which in r²SCAN narrows the host's gap by 0.02 eV (1%).", "The host was relaxed with its symmetry kept. On a coarser k-mesh that both codes took, VASP's gap with the supercell's PAW files differs from our DFT code's in HSE06 by +0.003 eV (+0.1%), and in DD-RSH-CAM by +0.009 eV (+0.4%).", "DD-RSH-CAM's share of exact exchange comes from the electronic permittivity in r²SCAN, and wasn't made self-consistent. Fitted to the screening in the random-phase approximation on r²SCAN's bands, its inverse range is 1.24 Å⁻¹.", "The search can still miss a lower structure. In 91 settled defects of a random sample, twelve further random starting structures at each charge that they held lowered the least energy at some Fermi level by over 0.1 eV in 11, in r²SCAN's first supercell. The median of those falls was 0.4 eV (17% of the gap), and the largest 1.9 eV. Counting unstable charges too, 27 of 424 states fell by over 0.1 eV. This record's search had one more round than was tested there, and how often that still misses a structure wasn't measured.", "To scale any error here, 0.1 eV is 4.3% of this crystal's gap in HSE06. The tests and other runs of ours that the methods' notes cite mostly used earlier builds of the programs."], "on r²SCAN": ["Aligned by the mean electrostatic potential, HSE06's valence-band top lies 0.29 eV below r²SCAN's, and its conduction-band bottom 0.08 eV above r²SCAN's, whose gap is 1.94 eV with the supercell's settings. Unless it is said below, a deep level stays put while those edges move, so its depth changes by that edge's shift.", "With r²SCAN, VASP also relaxed the states that are stable or nearly so in a larger supercell, of 96 atoms whose images lie 13.4 Å apart, and corrected them likewise. That changed their energies by −0.07 eV at +2, +0.03 eV at +1, +0.10 eV at 0 and +0.10 eV at −1. The results include those changes, while the structures and the relaxation that follows a capture are the first cell's. Any other charge takes the change of the nearest one that was repeated. A still larger cell might move (+2/+1) by up to as much again, either way.", "At a charge of −1, it has 1 P at 1.71 Å and 2 Al at 1.79 to 1.86 Å. At a charge of 0, with one unpaired electron and 60% of the atoms' spin on one P, it has 1 P at 1.66 Å and 2 Al at 1.85 Å. At a charge of +1, it has 1 P at 1.61 Å and 2 Al at 1.90 Å. At a charge of +2, with one unpaired electron and 43% of the atoms' spin on one N, it has 1 P at 1.65 Å and 2 Al at 1.89 Å, and 2 P atoms have moved 0.9 to 1.0 Å off their sites, and two P have formed a bond of 2.28 Å.", "At a charge of −3 it or the atoms near it can rearrange, but the best such structure that was found misses being stable by 0.80 eV where it comes nearest: it has 3 Al at 1.88 Å and 1 Ga at 2.02 Å.", "These energies put the crystal 3 meV per atom above its competing phases of other formulas, which is within the functional's error, so it is taken as level with them, which narrows the chemical potentials' range or fixes them. From its element at 0 K, whatever else that would form, it costs 1.76 eV less.", "Of that relaxation, 0.05 eV is the correction for the cell's size, mostly for the ions' polarisation beyond it. The motion and its forces are only those within the cell. By the forces that set off that motion, the phonons' mean energy is 53 meV, and so the Huang–Rhys factor is 9.8. That makes the band 0.39 eV wide at half its height in the cold, and 0.44 eV at 300 K. The two states' parabolas cross 0.50 eV up, which is the classical barrier to capture without light. Any error in HSE06's gap passes into these energies. Stiff modes rule the phonons' mean energy, so the Huang–Rhys factor is a lower bound. In our tests of an earlier version of this method in GaN, emission peaks were 0.15 to 0.9 eV too low, or 4 to 26% of its gap.", "The spin isn't settled, since in the first supercell, with two unpaired electrons the charge of +1 lies only about 0.09 eV higher than with none. That near the valence-band top, and at so high a charge, (+2/+1) may not lie in the gap at all, given the error of the correction for the cell's size.", "These numbers aren't settled, and are only for information. With the Fermi level at the valence-band top, the formation energy came out at 3.53 eV at a charge of +3.", "With the Fermi level at the valence-band top, the formation energy is 8.56 eV at a charge of −2. By these runs that charge is never stable, and in a larger cell the defect may not keep it.", "N₂ is taken as no richer than at 1000 K and 1 bar, and all else is at 0 K.", "The level (+2/+1) lies inside r²SCAN's own valence band, and would leave the gap if it moved with that edge to HSE06's.", "The chemical potentials rest on energies at 0 K in r²SCAN, by our DFT code, of the elements, the host and any competing phases, each relaxed within its symmetry and searched for lower magnetic states in small cells. Those phases were picked from lists of known and predicted crystals by earlier calculations and learned potentials' estimates, so one may have been missed. Unmeasured cells that seem to be only the host with a little of the guest weren't counted."], "on HSE06": ["Our DFT code then relaxed the perfect cell and eight of the defect's structures in HSE06, on the same lattice. The perfect cell's atoms hardly moved. The valence-band top and the gap of 2.31 eV are HSE06's by our DFT code for the crystal's own cell, whose atoms were relaxed likewise, but on a k-mesh and with its symmetry kept. That hardly changed the gap.", "At each structure's end our DFT code searched for a lower electronic state, with the net spin free. The atoms were held in that search, so it can miss a state that is lower only once they have moved. For the states that count it found none more than 0.03 eV lower.", "With r²SCAN, VASP also relaxed the states that are stable or nearly so in a larger supercell, of 96 atoms whose images lie 13.4 Å apart, and corrected them likewise. That changed their energies by −0.07 eV at +2, +0.03 eV at +1, +0.10 eV at 0 and +0.10 eV at −1. HSE06 wasn't run in that cell, and its energies at those charges are given the same changes. A still larger cell might move a level by up to as much again, either way. Any other charge takes the change of the nearest one that was repeated.", "As the Fermi level rises through the gap, the defect's charge goes from +2 to +1, then 0, then −1. (+2/+1) lies 0.09 eV above the valence-band top and 2.22 eV below the conduction-band bottom. (+1/0) lies 0.37 eV above the valence-band top and 1.93 eV below the conduction-band bottom. (0/−1) lies 1.49 eV above the valence-band top and 0.82 eV below the conduction-band bottom.", "At a charge of −1, it has 1 P at 1.71 Å and 2 Al at 1.79 to 1.85 Å. At a charge of 0, with one unpaired electron and 56% of the atoms' spin on one P, it has 1 P at 1.65 Å and 2 Al at 1.85 Å. At a charge of +1, it has 1 P at 1.61 Å and 2 Al at 1.90 Å. At a charge of +2, with one unpaired electron and 52% of the atoms' spin on one N and one P, it has 1 P at 1.65 Å and 2 Al at 1.89 Å, and 2 P atoms have moved 0.9 to 1.0 Å off their sites, and two P have formed a bond of 2.27 Å.", "At a charge of −3 it can rearrange, but the best such structure that was found misses being stable by 0.72 eV where it comes nearest: it has 3 Al at 1.88 Å and 1 Ga at 2.01 Å.", "The defect's own relaxation in HSE06 gained 0.03 eV at +3, 0.01 eV at +2, 0.01 eV at +1, 0.01 eV at 0, 0.01 eV at −1, 0.02 eV at −2 and 0.01 eV at −3.", "At a charge of −1 the defect can capture a hole from the valence-band top, which frees 1.49 eV. The atoms then move, by 2.8 amu^½ Å in mass-weighted distance, and give 0.58 eV to phonons, so the emission peaks at 0.91 eV. Of that relaxation, 0.05 eV is the correction for the cell's size, mostly for the ions' polarisation beyond it. The motion and its forces are only those within the cell. By the forces that set off that motion, the phonons' mean energy is 54 meV, and so the Huang–Rhys factor is 11. That makes the band 0.42 eV wide at half its height in the cold, and 0.47 eV at 300 K. The two states' parabolas cross 0.36 eV up, which is the classical barrier to capture without light. Any error in HSE06's gap passes into these energies. Stiff modes rule the phonons' mean energy, so the Huang–Rhys factor is a lower bound. This hybrid's light, as it's calculated here, wasn't checked against measurement.", "That near the valence-band top, and at so high a charge, (+2/+1) may not lie in the gap at all, given the error of the correction for the cell's size.", "The search can miss holes that are trapped on separate anions, and the hybrid was given a further start for them only where its notes say so, on one choice of atoms. So a state with several holes may lie lower than any here, by some tenths of an eV or more, which would move or add levels on the valence band's side."], "on DD-RSH-CAM": ["Our DFT code then relaxed the perfect cell and eight of the defect's structures in DD-RSH-CAM, on the same lattice. The perfect cell's atoms moved by up to 0.01 Å, which gained 0.01 eV, and the defect's structures were given the same moves beforehand. The valence-band top and the gap of 2.45 eV are DD-RSH-CAM's by our DFT code for the crystal's own cell, whose atoms were relaxed likewise, but on a k-mesh and with its symmetry kept. That hardly changed the gap. DD-RSH-CAM's share of exact exchange falls from 100% at short range to 13% at long range, which is the inverse of the crystal's electronic permittivity, and is half way between at 0.4 Å.", "At each structure's end our DFT code searched for a lower electronic state, with the net spin free. The atoms were held in that search, so it can miss a state that is lower only once they have moved. For the states that count it found none more than 0.03 eV lower.", "With r²SCAN, VASP also relaxed the states that are stable or nearly so in a larger supercell, of 96 atoms whose images lie 13.4 Å apart, and corrected them likewise. That changed their energies by −0.07 eV at +2, +0.03 eV at +1, +0.10 eV at 0 and +0.10 eV at −1. DD-RSH-CAM wasn't run in that cell, and its energies at those charges are given the same changes. A still larger cell might move a level by up to as much again, either way. Any other charge takes the change of the nearest one that was repeated.", "As the Fermi level rises through the gap, the defect's charge goes from +2 to +1, then 0, then −1. (+2/+1) lies 0.22 eV above the valence-band top and 2.24 eV below the conduction-band bottom. (+1/0) lies 0.47 eV above the valence-band top and 1.98 eV below the conduction-band bottom. (0/−1) lies 1.60 eV above the valence-band top and 0.85 eV below the conduction-band bottom.", "That puts (+2/+1) 2.26 eV, (+1/0) 1.89 eV and (0/−1) 0.77 eV below HSE06's conduction-band bottom.", "At a charge of −1, it has 1 P at 1.70 Å and 2 Al at 1.79 to 1.85 Å. At a charge of 0, with one unpaired electron and 56% of the atoms' spin on one P, it has 1 P at 1.65 Å and 2 Al at 1.84 Å. At a charge of +1, it has 1 P at 1.60 Å and 2 Al at 1.90 Å. At a charge of +2, with one unpaired electron and 56% of the atoms' spin on one N and one P, it has 1 P at 1.64 Å and 2 Al at 1.89 Å, and 2 P atoms have moved 0.9 to 1.0 Å off their sites, and two P have formed a bond of 2.27 Å.", "At a charge of −3 it can rearrange, but the best such structure that was found misses being stable by 0.57 eV where it comes nearest: it has 3 Al at 1.87 Å and 1 Ga at 1.99 Å.", "The defect's own relaxation in DD-RSH-CAM gained 0.04 eV at +3, 0.01 eV at +2, 0.01 eV at +1, 0.01 eV at 0, 0.01 eV at −1, 0.12 eV at −2 and 0.03 eV at −3.", "At a charge of −1 the defect can capture a hole from the valence-band top, which frees 1.60 eV. Of that relaxation, 0.05 eV is the correction for the cell's size, mostly for the ions' polarisation beyond it. The motion and its forces are only those within the cell. By the forces that set off that motion, the phonons' mean energy is 55 meV, and so the Huang–Rhys factor is 11. That makes the band 0.42 eV wide at half its height in the cold, and 0.47 eV at 300 K. The two states' parabolas cross 0.44 eV up, which is the classical barrier to capture without light. Any error in DD-RSH-CAM's gap passes into these energies. Stiff modes rule the phonons' mean energy, so the Huang–Rhys factor is a lower bound. This hybrid's light, as it's calculated here, wasn't checked against measurement.", "That near the valence-band top, and at so high a charge, (+2/+1) may not lie in the gap at all, given the error of the correction for the cell's size.", "The search can miss holes that are trapped on separate anions, and the hybrid was given a further start for them only where its notes say so, on one choice of atoms. So a state with several holes may lie lower than any here, by some tenths of an eV or more, which would move or add levels on the valence band's side."]}, "run_times": ["HSE06 single point, with a search for lower states, in our DFT code, 2 runs (48 to 49 atoms): 144 to 225 s each on 8 vCPUs (AMD EPYC, Intel Xeon).", "HSE06 relaxation, with a search for lower states, in our DFT code, 9 runs (48 to 49 atoms): 74 to 837 s each on 8 vCPUs (AMD EPYC, Intel Xeon).", "HSE06 band edges of the host in our DFT code, 2 runs (8 atoms): 9 to 21 s each on 16 vCPUs (AMD EPYC, Intel Xeon).", "HSE06 relaxation of the host's own cell in our DFT code (8 atoms): 13 s on 8 vCPUs (AMD EPYC).", "DD-RSH-CAM single point, with a search for lower states, in our DFT code, 2 runs (48 to 49 atoms): 184 to 737 s each on 8 vCPUs (AMD EPYC, Intel Xeon).", "DD-RSH-CAM relaxation, with a search for lower states, in our DFT code, 9 runs (48 to 49 atoms): 105 to 1,589 s each on 8 vCPUs (AMD EPYC, Intel Xeon).", "DD-RSH-CAM band edges of the host in our DFT code, 2 runs (8 atoms): 12 to 27 s each on 16 vCPUs (AMD EPYC, Intel Xeon).", "DD-RSH-CAM relaxation of the host's own cell in our DFT code (8 atoms): 17 s on 8 vCPUs (AMD EPYC).", "HSE06 single point of a reference in our DFT code (2 atoms): 8 s on 8 vCPUs (AMD EPYC).", "r²SCAN single point, with a search for lower states, in our DFT code, 5 runs (48 to 49 atoms): 29 to 105 s each on 8 vCPUs (AMD EPYC, Intel Xeon).", "r²SCAN single point of a reference in our DFT code (2 atoms): 3 s on 8 vCPUs (AMD EPYC).", "G₀W₀ of the host in our DFT code (8 atoms): 8 s on 16 vCPUs (AMD EPYC).", "G₀W₀ of a doped supercell in our DFT code, 2 runs (49 atoms): 36 to 46 s each on 16 vCPUs (AMD EPYC)."]}